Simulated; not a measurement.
{"formula": "Ca2GdBiO6", "space_group": "R3", "property": "relaxed structure and formation energy", "method": {"name": "r²SCAN", "program": "dft", "known_error": "On oxides and halides in our tests, it missed measured formation enthalpies by 0.07 eV per atom and volumes by 1% on average. Its competing phases and elements may have used any of our builds. Put on one zero, their energies agreed within 0.13 meV per atom in nine of ten, but about one magnetic run in fifty ended in another state."}, "notes": ["A learned potential took the relaxation's first steps, and DFT finished it. No distortion of lower symmetry was looked for, except any that an order of spins or orbitals brings, so the crystal may be unstable against one.", "The values with spin–orbit coupling rest on a further run, with no atom moved and the spins started along c. All the others leave it out. In our tests on four compounds of Pb, formation energies lay 0.12 eV per atom below measured enthalpies on average without the coupling, and 0.03 below with it.", "The hull is built from a list of measured and predicted phases of these elements, in the same method. Most of those were relaxed by a learned potential and then loosely by DFT, which in a few left the potential's cell as it was.", "Without spin–orbit coupling, which lowers free atoms of Tl, Pb, Bi and Po, the cohesive energy is too high.", "A label such as Ca1 counts that element's sites, in the structure's order.", "Our list of phases has no other structure of this formula, so none was compared.", "The gap in r²SCAN is typically 20 to 30% too narrow, by our tests.", "r²SCAN can choose the wrong magnetic order, or give one to a crystal that really has none."], "caution": "Some of these results are doubtful; see the notes after them.", "values": {"formation_energy_eV_per_atom": -2.621, "energy_above_hull_meV_per_atom": 6, "cohesive_energy_eV_per_atom": 5.37, "band_gap_eV": 2.48, "gap_is_direct": false, "least_direct_gap_eV": 2.65, "density_g_per_cm3": 6.2, "volume_Å3_per_atom": 14.52, "magnetic_order": "ferromagnetic", "kind_of_order_is_decided_in_this_method": false, "net_moment_μB_per_formula_unit": 7.0, "formation_energy_with_spin_orbit_eV_per_atom": -2.574, "band_gap_with_spin_orbit_eV": 2.49, "dimensions_of_bonding": 3, "is_polar": true, "nearest_neighbours_Å": {"Bi–O": 2.1, "Gd–O": 2.23, "Ca–O": 2.31}, "neighbours": {"Ca1": "6 O (3 at 2.31 and 3 at 2.47 Å) [CaO₆ octahedron, angles 75 to 111°]", "Ca2": "6 O (3 at 2.35 and 3 at 2.47 Å) [CaO₆ octahedron, angles 70 to 111°]", "Gd": "6 O (3 at 2.23 and 3 at 2.37 Å) [GdO₆ octahedron, angles 81 to 101°]", "Bi": "6 O (3 at 2.10 and 3 at 2.14 Å) [BiO₆ octahedron, angles 83 to 98°]", "O1": "1 Bi at 2.10 Å, 2 Ca at 2.35 and 2.47 Å and 1 Gd at 2.37 Å", "O2": "1 Bi at 2.14 Å, 1 Gd at 2.23 Å and 2 Ca at 2.31 and 2.47 Å"}, "shortest_distances_of_other_pairs_Å": {"Ca–Bi": 3.23, "Ca–Gd": 3.3}, "lowest_mixture_of_other_formulas": [{"formula": "Ca4Bi2O9", "space_group": "P2_1/c", "share_of_atoms": 0.5, "formation_energy_eV_per_atom": -2.258, "structure_is_by_analogy": true}, {"formula": "Gd3BiO7", "space_group": "P-1", "share_of_atoms": 0.367, "formation_energy_eV_per_atom": -2.914, "structure_is_by_analogy": true}, {"formula": "CaO", "space_group": "Fm-3m", "share_of_atoms": 0.133, "formation_energy_eV_per_atom": -3.219, "structure_is_from": "the Materials Project"}], "energy_above_that_mixture_meV_per_atom": 6}, "structure": {"cell": {"a": 5.796, "c": 14.974}, "sites": [["Ca", "3a", 0, 0, 0], ["Ca", "3a", 0, 0, 0.4971], ["Gd", "3a", 0, 0, 0.2203], ["Bi", "3a", 0, 0, 0.713], ["O", "9b", 0.0554, 0.3399, 0.7817], ["O", "9b", 0.0657, 0.6933, 0.2872]], "relaxed_in": "r²SCAN", "before_relaxation": {"source": "a guess, made by putting other elements into another crystal's structure, and relaxing or resizing it with learned potentials", "space_group": "R3", "cell": {"a": 5.808, "c": 15.025}, "sites": [["Ca", "3a", 0, 0, 0], ["Ca", "3a", 0, 0, 0.4972], ["Gd", "3a", 0, 0, 0.2205], ["Bi", "3a", 0, 0, 0.7132], ["O", "9b", 0.0565, 0.341, 0.7823], ["O", "9b", 0.0659, 0.6947, 0.2874]]}}, "notes_on_the_results": {"notes": ["The lowest orders that were compared lie within 1 meV per magnetic atom of each other, so in this method the crystal would order only below about 10 K, if at all, unless other pairs of spins couple more strongly.", "Through its 6 O, Ca1 shares a face with 1 Gd, edges with 3 Bi, and corners with 6 Ca (Ca–O–Ca 119 to 123°) and 3 Gd. Through its 6 O, Ca2 shares a face with 1 Bi, edges with 3 Gd, and corners with 6 Ca (Ca–O–Ca 119 to 123°) and 3 Bi. Through its 6 O, Gd shares a face with 1 Ca, edges with 3 Ca, and corners with 3 Ca and 6 Bi. Through its 6 O, Bi shares a face with 1 Ca, edges with 3 Ca, and corners with 3 Ca and 6 Gd.", "The formation energy is relative to fcc Ca, ferromagnetic hcp Gd, rhombohedral Bi and O₂ molecules.", "The relaxed crystal is itself among the listed phases, one built by analogy with a form of Ca₂YBiO₆.", "The magnetic order is undecided, since the lowest states are too close to rank with confidence.", "The gap depends on the order: in r²SCAN and on the same k-points, another state, with opposed spins and no net moment, has a gap that is 0.10 eV wider.", "The band gap is indirect, from the zone-boundary point k = (0.5, 0, 0.5) to Γ. Both edges of the gap belong to the majority spin. The least direct gap within one spin lies at Γ. Here k is in the reciprocal axes of the conventional cell."]}, "run_times": {"relaxation_and_ground_state": ["The learned potential PET-OMat, first guess at the structure, which DFT may not use (10 atoms): 9 s on 4 vCPUs (AMD EPYC).", "r²SCAN single point, 3 runs (spin-polarised): from 13 s (10 atoms, 4×4×4 k-mesh, light settings) to 14 s (20 atoms, 32 k-points, light settings) on 4 vCPUs (AMD EPYC), summing to 41 s.", "r²SCAN single point, 5 runs (spin-polarised): from 10 s (20 atoms, 32 k-points, light settings) to 64 s (20 atoms, 200 k-points) on 16 vCPUs, summing to 1.9 min.", "r²SCAN relaxation (10 atoms, 4×4×4 k-mesh, spin-polarised, 6 steps): 11 s on 16 vCPUs (AMD EPYC).", "r²SCAN single point with band energies, 2 runs (10 atoms, 400 k-points, spin-polarised): 16 s (bands at 25 k-points) and 19 s (bands at 81 k-points) on 16 vCPUs (AMD EPYC).", "r²SCAN single point with band energies (10 atoms, 50 k-points, bands at 12 k-points, spin-polarised): 11 s on 4 vCPUs (Intel Xeon).", "r²SCAN+SOC single point with band energies (10 atoms, 50 k-points, bands at 12 k-points): 11 s on 16 vCPUs (AMD EPYC).", "Together these used 49 vCPU-minutes."]}}